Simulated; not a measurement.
{"formula": "BaCu9Sn4", "space_group": "I4/mcm", "property": "electric field gradients and quadrupole couplings", "method": {"name": "r²SCAN", "program": "dft", "known_error": "In our tests on 74 crystals, 83 quadrupole couplings of various elements lay typically 10% from the measured ones, and within 25% four times in five, though small ones can be far off."}, "notes": ["The gradients are for atoms at rest. Vzz is the tensor's principal value of largest size. A coupling is the size of eQVzz/h, for the isotope's tabulated quadrupole moment Q (Stone, IAEA, INDC(NDS)-0833, 2021). A site's number counts its element's sites in the structure's order.", "Spin–orbit coupling is left out, which can move the gradients at and beside Sn. In our tests it moved some heavy elements' by next to nothing, and Bi's in Bi₂Se₃ by over half."], "caution": "Some of these results are doubtful; see the notes after them.", "values": {"sites": {"Ba": {"Vzz_1e21_V_per_m2": -2.57, "asymmetry": 0.0, "isotope": "137Ba", "quadrupole_coupling_size_MHz": 14.7, "highest_NQR_line_MHz": 7.33}, "Cu1": {"Vzz_1e21_V_per_m2": 3.07, "asymmetry": 0.76, "Vzz_axis": "at right angles to c", "isotope": "63Cu", "quadrupole_coupling_size_MHz": 16.3, "highest_NQR_line_MHz": 8.91}, "Cu2": {"Vzz_1e21_V_per_m2": -2.13, "asymmetry": 0.07, "Vzz_axis": "at right angles to c", "isotope": "63Cu", "quadrupole_coupling_size_MHz": 11.3, "highest_NQR_line_MHz": 5.66}, "Cu3": {"Vzz_1e21_V_per_m2": -1.26, "asymmetry": 0.33, "Vzz_axis": "at 66° to its shortest bond (to Cu)", "isotope": "63Cu", "quadrupole_coupling_size_MHz": 6.73, "highest_NQR_line_MHz": 3.42}, "Sn": {"Vzz_1e21_V_per_m2": 11.0, "asymmetry": 0.48}}}, "structure": {"cell": {"a": 8.674, "c": 12.498}, "sites": [["Ba", "4a", 0, 0, 0.25], ["Cu", "4d", 0, 0.5, 0], ["Cu", "16k", 0.0554, 0.2051, 0], ["Cu", "16l", 0.1075, 0.6075, 0.3263], ["Sn", "16l", 0.1844, 0.6844, 0.1242]], "relaxed_in": "r²SCAN", "starting_structure": "a calculated one from the Materials Project"}, "ground_state": {"method": "r²SCAN", "program": "dft", "energy_above_hull_meV_per_atom": 0, "magnetic_order": "none"}, "notes_on_the_results": {"notes": ["At Cu3, a coarser mesh of k-points changes the gradient by 7%.", "By Löwdin's projections, Cu1's d orbitals hold 9.79 electrons, and dxy + dx²−y² − (dxz + dyz)/2 − dz² is +0.03, with z along the axis of Vzz; Cu2's d orbitals hold 9.77 electrons, and dxy + dx²−y² − (dxz + dyz)/2 − dz² is −0.05, with z along the axis of Vzz; Cu3's d orbitals hold 9.77 electrons, and dxy + dx²−y² − (dxz + dyz)/2 − dz² is 0.00, with z along the axis of Vzz. These counts move charge from anions to cations, so they compare only between sites with like neighbours, and to about 0.03 electron. A positive imbalance makes Vzz more positive, but uneven p orbitals, which aren't counted, often outweigh it.", "At Ba and Sn, a coarser mesh of k-points may change the gradient by up to a quarter, or by 0.04 × 10²¹ V/m² where it is small."]}, "run_times": {"this_property": ["r²SCAN single point with electric field gradients, 2 runs (28 atoms): 26 s (5×5×5 k-mesh) and 28 s (6×6×6 k-mesh) on 16 vCPUs (AMD EPYC).", "r²SCAN single point (28 atoms, 200 k-points): 42 s on 16 vCPUs (AMD EPYC).", "Together these used 26 vCPU-minutes."]}}